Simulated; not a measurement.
{"formula": "LaOF", "space_group": "R-3m", "property": "point defect", "of": {"defect": "interstitial F"}, "method": {"name": "HSE06 supercell at one k-point, with the atoms held where r²SCAN left them after a search in PBEsol, and corrected for its size", "program": "VASP 6.6.1, with our DFT code for the band gap and the permittivities, and pydefect 0.10.1 for the correction"}, "notes": ["Charges from +1 to −1 were calculated, in a supercell of 66 atoms whose images lie 10.7 Å apart. There, at one mean-value k-point, away from Γ, VASP relaxed nine defect structures with PBEsol, and then, with r²SCAN, the best at each charge that the defect held. A relaxation stops, often at its first step in the second functional, once it is predicted to gain under 4 meV more in the first or 8 meV in the second, and that gain is counted. One that runs out of steps may have up to 50 meV left. The size correction (after Kumagai and Oba) uses a static permittivity of 12.7 to 14.7 by axis.", "The remaining notes are on the crystal's structure and ground state.", "The gap in r²SCAN is typically 20 to 30% too narrow, by our tests."], "caution": "Some of these results are doubtful; see the notes after them.", "values": {"host_band_gap_eV": 5.85, "stable_charges": [1, -1], "transition_levels": [{"charges": "+1/-1", "above_valence_band_eV": 1.44, "below_conduction_band_eV": 4.41}]}, "structure": {"cell": {"a": 4.049, "c": 20.224}, "sites": [["La", "6c", 0, 0, 0.2419], ["O", "6c", 0, 0, 0.1228], ["F", "6c", 0, 0, 0.3706]], "relaxed_in": "r²SCAN", "starting_structure": "a calculated one from the Materials Project"}, "ground_state": {"method": "r²SCAN", "program": "our DFT code", "energy_above_hull_meV_per_atom": 0, "magnetic_order": "none"}, "notes_on_the_results": {"notes": ["VASP then ran HSE06 on four of the defect's structures and on the perfect cell, with the atoms held. Those are the states that were stable in r²SCAN or might become so, and the hybrid hasn't tested any other charge. The valence-band top is the perfect cell's highest level, moved by r²SCAN's step from its k-point to the true top, and the gap of 5.9 eV is HSE06's by our DFT code.", "As the Fermi level rises through the gap, the defect's charge goes from +1 to −1. (+1/−1) lies 1.44 eV above the valence-band top and 4.41 eV below the conduction-band bottom. It takes more than one electron at once (negative U), and there the charge 0 lies 0.97 eV higher.", "Counting from the valence-band top, the study from r²SCAN's energies, in the same gap, has (+1/−1) at 1.30 eV.", "At a charge of −1, it has 6 O at 2.62 Å, 2 F at 2.67 to 2.71 Å and 6 La at 2.70 to 2.73 Å. At a charge of +1, it has 4 La at 2.53 to 2.61 Å, 3 O at 2.78 to 2.91 Å and 3 F at 2.80 to 2.82 Å, and one O atom has moved 2.8 Å away from it.", "At a charge of +1, HSE06 leaves a force of 0.9 eV/Å, net of any in the perfect cell, on an atom, so that state might gain up to some tenths of an eV by relaxing.", "Much of the conduction-band bottom lies on La, whose 4f levels r²SCAN misplaces, so the defect's levels are less sure than usual.", "Only its likeliest places were calculated, so a lower one may have been missed. At a charge of +1 it has pushed one O so far that it may have taken that atom's site, and left that atom as the interstitial. The two may then cost less apart. Only the nearest neighbours are listed, so longer bonds may be left out.", "HSE06 often makes so wide a gap too narrow, by a few tenths of an eV or, in the widest, by over 2 eV, so levels may lie further from one edge or both than is given, and one just inside the true gap may be missed."], "on_the_method": {"known_error": "This sort of defect wasn't checked systematically, but donors' levels deeper than 0.1 eV were 0.3 eV from measured ones on average, and anion vacancies' 0.5 eV."}}, "run_times": {"this_property": ["Our DFT code, r²SCAN single point (6 atoms, 108 k-points): 5 s on 4 vCPUs (AMD EPYC).", "Our DFT code, HSE06 single point with band energies (6 atoms, 64 k-points, bands at 1 k-point): 16 s on 16 vCPUs (AMD EPYC).", "Our DFT code, r²SCAN single point with band energies (6 atoms, 196 k-points, bands at 4 k-points): 5 s on 4 vCPUs (AMD EPYC).", "Our DFT code, r²SCAN DFPT Γ-point phonons, permittivity and Born charges with their ground state (6 atoms, 108 k-points, further k-points of its own for the field's response): 23 s on 4 vCPUs (AMD EPYC).", "pydefect, finite-size charge corrections, 21 runs: 2 to 3 s each on 4 vCPUs, summing to 45 s.", "Its runs, timed or not, include those on the perfect crystal, and the semilocal search for the defect's structures."]}}